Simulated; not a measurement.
{"formula": "Pb4Zr3TiO12", "space_group": "Cm", "property": "second-order optical susceptibility", "method": {"name": "r²SCAN perturbation theory to third order, for the electrons at low frequency with the ions held", "program": "The DFT code, with our own scripts for the figures over directions", "known_error": "In our tests on 17 crystals with gaps over 1.5 eV in r²SCAN, a main entry was typically 15% from the one measured with infrared light and at worst 3 times it, in NaNO₂, and small entries were far rougher."}, "notes": ["The response has local fields but no excitons, and keeps r²SCAN's own gap, which is about 3.4 eV on its k-mesh, though a mesh can miss the band edges.", "d is half of χ⁽²⁾, in Voigt's notation with x along a, y along b and z normal to both. Symmetry, and Kleinman's at low frequency, gives the entries that aren't listed, and all change sign in the inverted crystal.", "A powder's d is Kurtz and Perry's root mean square over orientations, which ignores phase matching. The largest d is a size, without its sign.", "Where a cation has a lone pair, as Pb, Bi and Sn can, r²SCAN can greatly overstate the polar distortion, as it did in PbTiO₃ and Sn₂P₂S₆.", "The tests that give the known error had no compound of Pb.", "The values leave out spin–orbit coupling.", "The remaining notes are on the crystal's structure and ground state.", "In a wide-gap oxide of Ti, V, Nb, Ta, Mo or W, the gap in r²SCAN is typically 0 to 15% below the measured edge of absorption, by our tests.", "With spin–orbit coupling a gap in r²SCAN is usually too narrow, so it needn't be nearer the real one than the gap without."], "structure": {"cell": {"a": 11.717, "b": 11.62, "c": 4.187, "beta": 91.04}, "sites": [["Pb", "2a", 0, 0, 0], ["Pb", "2a", 0.4882, 0, 0.0007], ["Pb", "4b", 0.2388, 0.2431, 0.9941], ["Zr", "2a", 0.7169, 0, 0.5518], ["Zr", "4b", 0.4684, 0.2524, 0.5506], ["Ti", "2a", 0.2217, 0, 0.5313], ["O", "2a", 0.2031, 0, 0.1003], ["O", "2a", 0.697, 0, 0.0725], ["O", "4b", 0.0772, 0.3811, 0.5991], ["O", "4b", 0.085, 0.1171, 0.6028], ["O", "4b", 0.324, 0.1224, 0.5955], ["O", "4b", 0.3277, 0.3656, 0.5997], ["O", "4b", 0.4475, 0.2468, 0.0699]], "relaxed_in": "r²SCAN", "starting_structure": "a calculated one from the Open Quantum Materials Database"}, "values": {"powder_d_pm_per_V": 5.52, "largest_d_with_pump_and_harmonic_polarised_alike_pm_per_V": 8.9, "light_polarised_for_that_d": "at θ = 61° from z and φ = 180° from x", "d_pm_per_V": {"d11": -6.54, "d32": 5.66, "d31": 2.6, "d13": -2.57, "d12": 0.95, "d33": 0.43}, "refractive_indices_for_light_polarised": {"at θ = 48° from z and φ = 180° from x": 2.309, "along b": 2.394, "at θ = 42° from z and φ = 0° from x": 2.399}, "miller_ratio_pm_per_V": 0.056}, "ground_state": {"method": "r²SCAN", "program": "dft", "energy_above_hull_meV_per_atom": 34, "magnetic_order": "none"}, "notes_on_the_results": {"notes": ["Miller's ratio is the powder's d over the cube of the mean linear susceptibility. The run bounds its own numerical error at 0.02 pm/V in an entry of d."]}, "run_times": {"this_property": ["r²SCAN DFPT Raman tensors and χ⁽²⁾ with their ground state (20 atoms, 16 k-points, 45-point k-mesh for the density and further k-points of its own for the field's response): 2.4 min on 16 vCPUs (AMD EPYC)."]}}